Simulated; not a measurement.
{"formula": "CsHgMoCl6", "space_group": "P312", "property": "altermagnetism and spin splitting", "method": {"name": "r²SCAN+U+rVV10 (U = 2.7 eV on Mo)", "program": "dft", "known_error": "Its classing of a given order agreed with a second analysis for all 137 antiferromagnets in our tests, so it is as sure as the calculated order and structure."}, "notes": ["These values belong to the calculated collinear order, which may well not be the real one, and another order would have others.", "The values leave out spin–orbit coupling.", "The remaining notes are on the crystal's structure and ground state.", "r²SCAN+U+rVV10 can choose the wrong magnetic order, or give one to a crystal that really has none."], "caution": "The crystal's structure or ground state is in some doubt; see the notes after the results.", "values": {"is_altermagnet": false, "largest_spin_moment_within_a_sphere_μB": 2.15}, "structure": {"cell": {"a": 6.667, "c": 7.716}, "sites": [["Cs", "1a", 0, 0, 0], ["Hg", "1d", "1/3", "2/3", 0.5], ["Mo", "1f", "2/3", "1/3", 0.5], ["Cl", "6l", 0.3747, 0.0237, 0.6871]], "relaxed_in": "r²SCAN+U+rVV10 (U = 2.7 eV on Mo)", "starting_structure": "a calculated one from the Alexandria database"}, "ground_state": {"method": "r²SCAN+U+rVV10", "program": "dft", "energy_above_hull_meV_per_atom": 46, "magnetic_order": "antiferromagnetic"}, "notes_on_the_results": {"notes": ["In the calculated order, spins are opposed in 2/3 of the Mo–Mo pairs at 6.67 Å and in none at 7.72 Å. The real crystal's pattern can be another.", "It isn't an altermagnet, since a translation takes one spin's atoms to the other's, which makes the two spins' bands the same at every k-point. None of the orders that were searched is one.", "The remaining notes are on the crystal's structure and ground state.", "The gap in r²SCAN+U+rVV10 may be too narrow, but a U on Mo or W can also open a gap in a crystal that is really a metal."]}}